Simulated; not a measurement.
{"formula": "SmAlO3", "space_group": "Pnma", "property": "relaxed structure and ground state", "method": {"name": "rVV10", "program": "VASP 6.6.1", "in_general": "The crystal is relaxed with density functional theory in VASP, a plane-wave PAW code, using rVV10, a nonlocal van der Waals functional, with spin. DFT starts from a learned potential's guess (PET-MAD or PET-OMat) where that lies near the starting structure, and from the starting structure too where the guess goes far. A few collinear magnetic orders are tried wherever a moment survives, and the relaxation keeps the starting symmetry unless such an order lowers it. All this is at 0 K, for perfectly ordered crystals, without zero-point energy, spin–orbit coupling or a Hubbard U. VASP gives the energies, forces and stresses, and our own optimiser moves the atoms and the cell, with the stress corrected for the finite cutoff.", "caveats": ["Holding 4f in the core can leave false steps in formation energy against La and Lu, which keep it in the valence. We haven't measured them in rVV10. A frozen 4f shell overstates the lanthanides' contraction. In our r²SCAN tests against measured cells, insulators' volumes were typically 2% too large with Pr or Nd and 1 to 2% too small with Dy to Tm, against 0.5% too large with Y, La or Lu.", "Our PAW files hold the 4f electrons of Sm in the core, as those of a trivalent ion, so its 4f moments and levels are left out unless a method treats that shell by name."]}, "notes": ["Sm is calculated as trivalent, with its 4f electrons held in the core, so their moment and levels are left out.", "Holding 4f in the core can leave false steps in formation energy against La and Lu, which keep it in the valence. We haven't measured them in rVV10. A frozen 4f shell overstates the lanthanides' contraction. In our r²SCAN tests against measured cells, insulators' volumes were typically 2% too large with Pr or Nd and 1 to 2% too small with Dy to Tm, against 0.5% too large with Y, La or Lu."], "values": {"volume_Å3_per_atom": 10.87, "density_g_per_cm3": 6.89, "formation_energy_eV_per_atom": -3.483, "band_gap_eV": 4.67, "least_direct_gap_eV": 4.69, "magnetic_order_without_4f_moments": "none"}, "structure": {"cell": {"a": 5.368, "b": 7.57, "c": 5.349}, "sites": [["Sm", "4c", 0.0319, 0.25, 0.4927], ["Al", "4a", 0, 0, 0], ["O", "4c", 0.4885, 0.25, 0.5693], ["O", "8d", 0.2201, 0.537, 0.7207]], "relaxed_in": "rVV10", "starting_structure": "a measured one from the Crystallography Open Database", "before_relaxation": {"space_group": "Pnma", "cell": {"a": 5.29, "b": 7.474, "c": 5.291}, "sites": [["Sm", "4c", 0.024, 0.25, 0.495], ["Al", "4a", 0, 0, 0], ["O", "4c", 0.4903, 0.25, 0.5644], ["O", "8d", 0.223, 0.5335, 0.7234]]}}, "measured": ["Measured at an unlisted temperature: a = 5.290 Å, b = 7.474 Å and c = 5.291 Å (Marezio et al., Journal of Solid State Chemistry 4, 11, 1972; COD 1524853). The relaxed volume is 3.9% larger. In the measured cell, the relaxed fractional coordinates put every atom within 0.05 Å of its measured place."], "notes_on_the_results": {"notes": ["Relaxed SmAlO₃: space group Pnma, 20 atoms in the primitive cell, 10.87 Å³ per atom, 6.89 g/cm³", "Neighbours: Sm has 10 O at 2.35 to 3.01 Å [2 more O at 3.14 Å]. Al has 6 O at 1.93 Å [AlO₆ octahedron]. O1 has 2 Al at 1.93 Å (158° apart) and 4 Sm (2 at 2.35 to 2.48 and 2 at 2.95 to 3.01 Å). O2 has 2 Al at 1.93 Å (159° apart) and 3 Sm (1 at 2.39, 1 at 2.55 and 1 at 2.69 Å). The shortest Sm–Al distance is 3.15 Å, Sm–Sm 3.73 Å and Al–Al 3.79 Å.", "Formation energy: −3.483 eV per atom, from rhombohedral Sm (space group R-3m), fcc Al (space group Fm-3m) and O₂ molecules.", "Magnetism: no moments survive from a start with parallel spins. Sm's 4f moment is left out, since its 4f electrons are held in the core.", "Band gap (rVV10): 4.67 eV, indirect, from the zone-boundary point k = (0.5, 0, 0.5) to Γ. The least direct gap is 4.69 eV, at Γ. Here k is in the reciprocal axes of the conventional cell."]}, "run_times": {"this_calculation": ["The learned potential PET-OMat, first guess at the structure, which DFT may not use (20 atoms): 14 s on 4 vCPUs (AMD EPYC).", "VASP, rVV10 single point, 2 runs (20 atoms): 32 s (24 k-points, spin-polarised, light settings) and 56 s (96 k-points) on 32 vCPUs.", "The learned potential PET-OMat, finite-difference Hessian to precondition DFT's relaxation (20 atoms): 13 s on 4 vCPUs (Intel Xeon).", "VASP, rVV10 relaxation (20 atoms, 24 k-points, 3 steps): 80 s on 32 vCPUs (Intel Xeon).", "VASP, rVV10 single point with band energies (20 atoms, 36 k-points, bands at 87 k-points): 1.7 min on 32 vCPUs (AMD EPYC).", "Together these used 2.4 vCPU-hours."]}}